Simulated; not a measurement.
{"material": "amorphous Ti₃₄La₈Te₅₈ oxide", "family": "optical oxide films and glasses", "design": {"base": "Te", "second": "Ti", "second_percent": 34, "third": "La", "third_percent": 8, "fourth": null, "fourth_percent": 0}, "nominal_atomic_percent": {"La": 2.7, "O": 66.22, "Te": 19.59, "Ti": 11.49}, "method": "One cell of this glass, which learned potentials quenched from the melt and DFT then relaxed. One cell's values scatter about the glass's. Springs kept the hot anions from pairing. So fast a quench leaves more disorder than a real glass has, and the composition may really crystallise or unmix. VASP then calculated the cells in r²SCAN+rVV10 at one k-point, without spin. A cell counts as relaxed if no force is over 0.15 eV/Å. A learned potential proposes how the ions follow a strain or a field, and directions in which it slides are pinned. That can leave one cell's modulus a fifth too high. The moduli are Voigt's averages, an upper bound. Neighbours are counted within 1.32 times the cation's usual distance to its three nearest anions, and their means are over the cations. The mean bond length averages each kind of bond's median. The formation energy is from the elements' crystals and molecules, whose runs had their own cutoff and k-meshes, with no correction. The electrons' responses are plain r²SCAN's. The spectrum is of independent electrons on a finer mesh, with the empty bands raised by HSE06's shift. Tauc's line is fitted where α is 30,000 to 200,000 per cm, and no gap is given where it ends well below the cells' lowest transitions. The index is at 633 nm, from ε∞ in a finite field, with that spectrum's dispersion.", "check_against_measurements": {"summary": "Against measurements on dense films and bulk glasses of oxides and oxynitrides, this method's mean error, and its root-mean-square error in a change, were: density 1% low and 5% (45 cases); Young's modulus 18% low and 21% (29 cases); index 1% high and 3% (34 cases); dielectric constant κ 3% low and 37% (76 cases); Tauc gap 13% low and 23% (31 cases, and 1 with no value). Over amorphous materials of all sorts, they were 1% high and 2% for 50 bond lengths, and 1% high and 13% for 53 coordination numbers. No formation energy or thermal conductivity was compared.", "properties": {"density": {"bar": "met", "least_change_taken_as_resolved": "12%"}, "Young's modulus": {"bar": "missed, with an error in a change of 21% (23% among films), against a bar of 11% and 64% for predicting no change", "least_change_taken_as_resolved": "26%"}, "refractive index": {"bar": "missed, with an error in a change of 4.1% among films, against a bar of 3.5% and 19% for predicting no change", "least_change_taken_as_resolved": "7%"}, "dielectric constant κ": {"bar": "missed, with an error in a change of 37% (45% among films), against a bar of 15% and 90% for predicting no change", "least_change_taken_as_resolved": "57%"}, "Tauc gap": {"bar": "missed, with an error in a change of 23%, against a bar of 9% and 39% for predicting no change", "least_change_taken_as_resolved": "26%"}, "mean bond length": {"bar": "missed, with an error in a change of 2.7% among films, against a bar of 2% and 22% for predicting no change", "least_change_taken_as_resolved": "4%"}, "mean coordination number": {"bar": "missed, with an error in a change of 13% (15% among films), against a bar of 10% and 69% for predicting no change", "least_change_taken_as_resolved": "17%"}}}, "atoms_in_the_cell": {"La": 2, "O": 67, "Te": 20, "Ti": 12}, "density_g_per_cm3": 5.138, "youngs_modulus_gpa": 70.835, "mean_coordination": 4.618, "mean_bond_length_angstrom": 1.992, "formation_energy_ev_per_atom": -2.037, "bulk_modulus_gpa": 48.1, "shear_modulus_gpa": 28.231, "failures": [], "structure_from_the_learned_potential": {"cubic_cell_side_angstrom": 11.205, "positions_angstrom": {"La": [[0.239, 3.581, 0.025], [6.971, 6.907, 6.684]], "O": [[2.708, 3.508, 4.464], [2.045, 0.605, 7.59], [0.312, 6.098, 0.177], [6.352, 8.267, 8.571], [9.678, 4.152, 9.635], [1.857, 7.701, 9.5], [5.869, 9.886, 10.653], [5.979, 4.702, 7.56], [8.371, 4.72, 7.545], [0.621, 6.762, 2.794], [10.529, 9.13, 6.675], [5.273, 10.821, 2.372], [11.056, 10.602, 8.926], [4.274, 2.887, 2.28], [3.993, 7.53, 7.609], [8.756, 7.353, 8.318], [4.765, 1.166, 0.059], [2.108, 4.965, 9.85], [10.463, 1.165, 4.043], [11.154, 3.933, 7.037], [4.454, 3.325, 9.532], [3.768, 9.409, 0.714], [7.49, 1.987, 6.874], [9.778, 9.667, 3.156], [6.521, 0.931, 8.976], [7.393, 5.108, 4.944], [2.506, 11.09, 10.269], [10.859, 4.383, 4.112], [8.161, 8.408, 5.331], [11.036, 2.061, 1.65], [5.005, 9.411, 5.269], [5.444, 3.257, 5.482], [5.184, 8.166, 2.917], [1.006, 10.854, 2.417], [1.645, 4.295, 2.306], [8.844, 3.204, 5.198], [5.189, 6.57, 5.077], [5.673, 7.507, 0.291], [0.852, 2.466, 9.256], [3.135, 9.617, 3.565], [3.515, 1.087, 4.375], [9.799, 4.832, 1.753], [7.467, 9.309, 1.567], [1.116, 10.68, 5.273], [9.827, 6.299, 6.111], [4.914, 6.047, 9.66], [4.07, 4.956, 0.606], [8.493, 0.618, 2.311], [4.398, 10.152, 8.304], [6.174, 0.595, 4.758], [9.179, 6.517, 3.522], [2.436, 7.772, 5.363], [4.707, 1.054, 6.86], [6.118, 5.771, 2.217], [8.541, 0.027, 5.577], [10.9, 1.174, 6.849], [8.301, 10.038, 9.323], [7.502, 5.485, 10.638], [10.155, 8.346, 10.422], [7.812, 3.519, 2.798], [2.444, 2.557, 0.538], [8.504, 2.635, 0.194], [6.15, 3.553, 0.414], [10.264, 10.947, 0.388], [3.403, 6.186, 3.296], [1.889, 9.329, 7.551], [2.8, 3.02, 7.066]], "Te": [[2.154, 6.484, 10.934], [7.157, 2.298, 1.6], [3.669, 0.697, 8.605], [4.214, 4.813, 8.403], [3.358, 0.06, 0.778], [0.19, 9.843, 10.585], [5.027, 5.193, 3.659], [7.183, 0.008, 10.402], [7.805, 3.785, 9.859], [9.97, 7.998, 5.18], [6.771, 0.259, 6.565], [10.166, 5.327, 7.863], [2.104, 7.513, 7.299], [8.27, 8.166, 9.903], [4.679, 8.528, 9.375], [10.17, 6.661, 1.772], [2.469, 2.505, 2.764], [1.371, 5.294, 3.95], [7.965, 10.162, 3.218], [1.256, 9.572, 3.801]], "Ti": [[7.154, 3.731, 6.162], [4.14, 8.052, 4.464], [9.618, 1.511, 5.515], [5.546, 8.994, 1.417], [4.154, 3.14, 0.223], [9.044, 4.593, 3.808], [3.886, 2.381, 5.728], [4.685, 10.902, 4.076], [0.489, 10.509, 7.121], [1.013, 2.424, 7.586], [5.75, 5.692, 0.376], [10.515, 0.547, 2.219]]}}, "structure_relaxed_by_dft": {"cubic_cell_side_angstrom": 11.31, "positions_angstrom": {"La": [[0.249, 3.608, 0.008], [6.924, 6.975, 6.809]], "O": [[2.684, 3.503, 4.517], [2.093, 0.597, 7.65], [0.295, 6.149, 0.213], [6.397, 8.372, 8.694], [9.695, 4.112, 9.747], [1.936, 7.668, 9.594], [5.856, 10.001, 10.735], [6.029, 4.774, 7.638], [8.495, 4.866, 7.469], [0.565, 6.751, 2.865], [10.605, 9.337, 6.7], [5.344, 10.94, 2.43], [11.157, 10.754, 8.974], [4.267, 2.94, 2.298], [4.07, 7.644, 7.703], [8.799, 7.436, 8.365], [4.782, 1.198, 0.087], [2.132, 4.963, 10.066], [10.571, 1.135, 4.006], [11.25, 3.956, 7.156], [4.533, 3.358, 9.644], [3.784, 9.553, 0.761], [7.372, 2.066, 6.984], [9.866, 9.765, 3.062], [6.514, 0.898, 9.055], [7.487, 5.115, 4.97], [2.575, 11.18, 10.325], [10.933, 4.35, 4.207], [8.278, 8.353, 5.527], [11.168, 2.026, 1.591], [5.078, 9.501, 5.28], [5.457, 3.325, 5.563], [5.21, 8.278, 2.921], [1.02, 10.961, 2.458], [1.635, 4.301, 2.361], [8.881, 3.153, 5.244], [5.278, 6.668, 5.075], [5.697, 7.599, 0.322], [0.898, 2.483, 9.334], [3.166, 9.745, 3.622], [3.596, 1.152, 4.351], [9.909, 4.8, 1.774], [7.495, 9.452, 1.508], [1.16, 10.766, 5.308], [10.452, 6.47, 6.264], [5.035, 6.076, 9.763], [4.14, 5.017, 0.616], [8.574, 0.62, 2.273], [4.408, 10.23, 8.331], [6.257, 0.608, 4.8], [9.271, 6.461, 3.574], [2.524, 7.874, 5.457], [4.687, 1.022, 6.858], [6.155, 5.874, 2.257], [8.642, 0.155, 5.706], [11.094, 1.196, 6.852], [8.328, 10.134, 9.44], [7.593, 5.506, 10.866], [10.234, 8.464, 10.414], [7.851, 3.527, 2.818], [2.468, 2.599, 0.538], [8.505, 2.623, 0.247], [6.183, 3.571, 0.479], [10.398, 11.006, 0.351], [3.443, 6.277, 3.345], [1.841, 9.356, 7.652], [2.842, 3.029, 7.139]], "Te": [[2.141, 6.519, 11.082], [7.149, 2.31, 1.648], [3.741, 0.695, 8.614], [4.305, 4.853, 8.537], [3.348, 0.097, 0.73], [0.174, 9.925, 10.597], [5.048, 5.302, 3.676], [7.183, 0.003, 10.484], [7.847, 3.804, 10.083], [10.089, 8.106, 5.317], [6.863, 0.305, 6.586], [10.255, 5.36, 7.948], [2.184, 7.57, 7.355], [8.34, 8.255, 9.95], [4.705, 8.654, 9.444], [10.232, 6.632, 1.834], [2.5, 2.516, 2.822], [1.303, 5.277, 3.994], [8.068, 10.259, 3.127], [1.289, 9.679, 3.817]], "Ti": [[7.218, 3.777, 6.225], [4.193, 8.158, 4.489], [9.811, 1.543, 5.503], [5.54, 9.102, 1.414], [4.156, 3.192, 0.237], [9.093, 4.566, 3.831], [3.922, 2.424, 5.763], [4.744, 11.024, 4.108], [0.54, 10.645, 7.171], [1.058, 2.457, 7.659], [5.803, 5.788, 0.403], [10.623, 0.519, 2.165]]}}, "run_times": ["melt and quench on the learned potential PET-MAD-S 1.6 (with VASP's single points, to correct its pressure), 6 runs (100 to 103 atoms): 4,311 to 7,974 s each on 4 vCPUs (AMD EPYC, Intel Xeon).", "r²SCAN+rVV10 relaxation in VASP, 6 runs (100 to 103 atoms): 629 to 5,669 s each on 16 vCPUs (AMD EPYC, Intel Xeon).", "r²SCAN response to a field in VASP, 4 runs (100 to 101 atoms): 2,897 to 5,255 s each on 16 vCPUs (AMD EPYC).", "r²SCAN+rVV10 force constants in VASP, 4 runs (100 to 101 atoms): 569 to 1,123 s each on 16 vCPUs (AMD EPYC).", "r²SCAN+rVV10 elastic constants in VASP, 6 runs (100 to 103 atoms): 907 to 2,845 s each on 16 vCPUs (AMD EPYC).", "HSE06 levels in VASP, 4 runs (100 to 101 atoms): 261 to 485 s each on 16 vCPUs (AMD EPYC).", "r²SCAN optical spectrum in VASP, 4 runs (100 to 101 atoms): 922 to 1,351 s each on 16 vCPUs (AMD EPYC)."]}